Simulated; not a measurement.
{"formula": "La2RhAgAu", "space_group": "P2_1/m", "property": "optical response and colour of a metal", "method": {"name": "r²SCAN", "program": "dft", "known_error": "In our tests on 21 metals, its reflectance near 633 nm missed the measured one by 4 percentage points in the median, but by 19 to 28 in copper, TiN and AuAl₂, and in an earlier test by 38 in VN."}, "notes": ["The spectrum is that of independent particles, without local fields or spin–orbit coupling. The free electrons' damping isn't calculated, but taken as 0.1 eV. The transitions between bands are smeared by 0.1 eV, and their lifetimes, which would smooth peaks and dips, are left out.", "A reflectance is a flat surface's at normal incidence, and the colour is that of its mirror reflection in daylight. They and ε are means over polarisations. The film is free-standing and has that mean ε, and the sunlight is AM1.5G. The sphere is far smaller than the wavelength, and a value for a range is a mean over photon energy.", "r²SCAN puts the filled d bands of Ag and Au too high, so any transitions from them begin too low, in a true metal by some tenths of an eV. r²SCAN misplaces the f levels of La, so the transitions from or to them are unreliable.", "The lowest plasmon is taken as the first energy at which ε₁ rises through zero with an ε₂ under 2, or under 5 if that zero is sharp. The strongest peak of energy loss can lie far higher. Over 8 eV ε₁ often grazes zero, so the plasmon can be many eV wide, and another zero could have counted. Its energy hasn't been tested against measurement."], "values": {"unscreened_plasma_energy_of_free_electrons_eV": 2.95, "least_unscreened_plasma_energy_over_polarisations_eV": 2.67, "polarisation_of_plasmon_and_onset": "in the direction in which the crystal conducts best", "lowest_plasmon_eV": 11.0, "interband_onset_eV": null, "reflectance_percent": {"450 nm": 49, "550 nm": 48, "633 nm": 50, "650 nm": 51}, "permittivity_at_633_nm": {"ε1": -0.35, "ε2": 16}, "interband_ε2": {"0.5 eV": 70, "0.75 eV": 46, "1 eV": 32, "1.25 eV": 22, "1.5 eV": 22, "2 eV": 15, "3 eV": 13, "5 eV": 6.8}, "plasmonic_quality_−ε1/ε2_at_633_nm": 0.02, "colour_CIELAB": {"L*": 75, "a*": 1, "b*": -1, "C*": 1}, "sunlight_absorbed_by_an_opaque_piece_percent": 44, "daylight_through_a_10_nm_film_percent": 29, "width_of_hyperbolic_range_eV": 0.0, "absorption_of_a_small_sphere_in_water_um2_per_um3": {"400 to 700 nm": 17, "700 to 1350 nm": 6.3}, "mean_interband_ε2_from_800_to_2500_nm": 35}, "structure": {"cell": {"a": 7.708, "b": 4.213, "c": 8.126, "beta": 111.47}, "sites": [["La", "2e", 0.0222, 0.25, 0.2158], ["La", "2e", 0.6386, 0.25, 0.3735], ["Rh", "2e", 0.1081, 0.25, 0.6069], ["Ag", "2e", 0.3562, 0.25, 0.9555], ["Au", "2e", 0.6831, 0.25, 0.8081]], "relaxed_in": "r²SCAN", "starting_structure": "a calculated one from the Alexandria database"}, "ground_state": {"method": "r²SCAN", "program": "dft", "energy_above_hull_meV_per_atom": 33, "magnetic_order": "none"}, "notes_on_the_results": {"notes": ["The free electrons' plasma energy is 2.95 eV (3.1 along b, 3.0 perpendicular to the bc plane and 2.7 along c). The plasmon is given for light polarised in the direction in which the crystal conducts best. With the transitions between bands, the lowest plasmon lies at 11.00 eV, where that polarisation's ε₁ rises through zero and ε₂, with the free electrons' part, is 1.0.", "For light polarised in the direction in which the crystal conducts best, the ε₂ of the transitions between bands is already over 1 at 0.3 eV, the lowest energy that is looked at, so no onset is given. A clear window, in which it stays under 1 just above the plasmon, is looked for only where the plasmon lies under 5 eV.", "At 633 nm, by axis, ε is −2.5 + 18i along b, 0.15 + 12i at 54° from c and 1.4 + 17i at 32° from a. Depending on the polarisation, the reflectance runs from 45 to 55%, a contrast of 10 points.", "The absorption of a small sphere of it in water has no strong, clear peak between 0.5 and 5 eV, but rises to 70 μm² per μm³ by 5 eV. The sphere's plasmon needs ε₁ near −3.5 and a small ε₂.", "From 1.10 eV to 2.69 eV, ε₁ is negative for one polarisation and positive for another, and that is the widest of several such stretches. But to count as hyperbolic it has to be larger in size than ε₂ in both, and no such range is 0.05 eV wide. Within that stretch it comes nearest at 1.36 eV, where ε is −6.8 + 19i at 54° from c and 5.4 + 22i at 33° from a."]}, "run_times": {"this_property": ["r²SCAN single point with independent-particle optics (10 atoms, 250 k-points, 205 bands, k·p interpolation between the k-points): 88 s on 16 vCPUs (AMD EPYC)."]}}